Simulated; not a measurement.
{"material": "amorphous SiO₂/largely crystalline HfO₂ with an oxide layer of Ti", "family": "dipole layers between amorphous silica and largely crystalline hafnia", "design": {"dopant": "Ti", "codopant": null, "share": 50}, "added_cations_1e14_per_cm2": {"Ti": 7.26}, "method": "Learned potentials made this structure. NEP89 quenched the two films, and PET-MAD relaxed them, and then, with every mass set to 25 u, melted the middle of the stack at 5000 K, held it at 3200 K for 4.5 ps, cooled it to 1400 K in 9 ps and then to 100 K, and relaxed it. r²SCAN at 500 eV (PAW, Γ point, dipole correction) then relaxed it for up to 12 steps, towards 0.12 eV/Å. Atoms tagged 0 stayed where the potentials put them, and those tagged 2 moved as one body. The undoped stacks' and crystalline oxides' values were calculated beforehand in the DFT code, with the same PAW files. A threshold shift is the vacuum step of a blank, which is the same stack with a layer of HfO₂, less this stack's.", "check_against_measurements": "This method missed its check: for six elements, differences between mean shifts were 0.32 V off, where 0.25 was allowed and predicting no change gives 0.44. That supports a large change's direction, and not its size. The other quantities are unchecked. Measured with Ti alone, in other stacks: about +0.25 V for 1 nm of its oxide (Maeng et al., Applied Physics Letters 96, 082905, 2010).", "limits": "There is no silicon channel, gate metal or fixed charge, and the layer was put at the interface by hand. The potentials have no explicit long-range electrostatics. PET-MAD's energies favour large dipoles more than r²SCAN's do, so it probably exaggerates differences between layers. The slab's free faces can set its gap. The melt's height is fixed by an assumed volume for each oxide, which the added thickness mostly repeats.", "note": "This is one small glass. Its step scatters from glass to glass by 0.6 to 1.2 V, depending on the layer, so only the mean of many is a prediction. A state's shares are as the DFT code divides it among the atoms, and another division would give other shares.", "zero_of_the_shifts": "The blank only adds HfO₂ to HfO₂, which should shift nothing, yet its vacuum step lies 0.26 ± 0.05 V from that of the stack with no layer, for an unknown cause. So the zero of these shifts is unsure by about that much, and those from the blank were mostly more negative than the measured ones. This layer's mean shift is negative from the blank and positive from the stack with no layer, so the calculation doesn't show which way it moves a threshold.", "threshold_shift_of_all_cells_V": {"mean": -0.029, "standard_error": 0.062, "cells": 127, "mean_from_the_stack_with_no_layer": 0.234}, "r2SCAN": {"vacuum_step_hafnia_less_silica_eV": -0.828, "slab_gap_eV": 3.053, "highest_filled_state_shares": {"Si": 0.0, "O": 0.95, "Hf": 0.04, "Ti": 0.0}, "lowest_empty_state_shares": {"Si": 0.0, "O": 0.2, "Hf": 0.03, "Ti": 0.77}, "threshold_shift_V": -0.439, "largest_force_left_eV_per_angstrom": 0.112, "dopants": {"Ti": {"effective_coordination_number": 4.57, "oxygen_bond_angstrom": 1.891, "share_of_its_oxygens_on_Si": 0.34, "share_of_its_oxygens_on_Hf": 0.59}}, "Si_O_Si_bridges": 40, "oxygens_on_one_Si": 16, "O_O_bonds": 0}, "structure_from_the_learned_potentials": {"cell_angstrom": [10.5, 10.5, 29.0], "elements": "Si O Si O O O O O O Si O O Si O O O Si O O O Si O O O Si O O O O O Si O Si Si Si Si Si Si O O O O O Si Si O O O Si O O Si O Si Si O O Si O Si O O O O Si O O O O O Si O O O O Hf O O O O Hf O O Hf O Hf Hf O O O O O Hf O Hf O Hf O Hf Hf Hf O Hf O Hf O Hf O Hf O O Hf O O Hf O Hf O O O O O O Hf Hf Hf Hf O O O O Hf O O O O O O O O O Hf O O O O Ti O Ti O Ti O O O Ti O O Ti Ti Ti O Ti O O O O O O", "tags": "110101100111101110000000111110101111000111001001001010011001101110010001122221121222121211112112111212122211222112112211121112211222222211112212111111111111111111111111", "positions_angstrom": [[7.792, 6.425, 14.45], [0.407, 4.881, 14.038], [9.562, 9.841, 6.534], [10.176, 9.26, 12.535], [8.583, 8.67, 5.925], [8.783, 4.574, 11.222], [2.324, 7.862, 12.225], [3.155, 3.699, 8.089], [9.185, 4.072, 5.829], [8.782, 6.152, 11.59], [2.588, 0.368, 9.764], [0.089, 0.64, 10.735], [7.729, 8.346, 9.729], [2.905, 9.26, 7.821], [0.915, 7.878, 14.759], [5.321, 3.365, 9.326], [2.534, 9.275, 9.421], [1.441, 1.63, 7.524], [7.373, 2.01, 6.008], [2.531, 6.176, 7.539], [7.741, 3.559, 6.46], [5.068, 5.57, 7.818], [2.299, 7.861, 5.598], [6.284, 1.317, 8.28], [1.533, 1.312, 10.566], [1.418, 2.764, 9.834], [9.058, 9.202, 10.02], [4.112, 2.99, 11.644], [7.669, 3.122, 13.115], [8.574, 0.166, 7.55], [5.804, 9.705, 11.745], [7.752, 3.458, 8.115], [3.833, 1.478, 12.213], [6.733, 2.636, 9.08], [4.816, 4.061, 10.675], [7.514, 3.666, 11.621], [7.122, 0.737, 7.023], [2.515, 6.272, 5.921], [0.587, 4.054, 7.544], [2.201, 1.402, 12.043], [6.138, 4.603, 11.426], [3.817, 5.319, 10.098], [2.121, 0.061, 5.62], [1.067, 1.28, 5.955], [6.983, 0.154, 14.379], [4.037, 5.784, 5.444], [10.129, 0.573, 5.621], [1.088, 8.828, 10.057], [3.575, 5.255, 8.373], [0.416, 9.106, 7.045], [3.637, 8.232, 10.025], [7.108, 8.424, 6.624], [7.778, 6.376, 12.84], [5.492, 5.781, 6.258], [1.964, 9.177, 6.495], [6.518, 9.196, 10.388], [5.052, 8.382, 12.355], [1.657, 3.068, 8.261], [7.347, 8.009, 8.184], [3.788, 4.571, 14.304], [8.03, 6.902, 10.375], [6.373, 9.893, 6.465], [3.288, 5.776, 13.283], [0.403, 2.033, 15.07], [10.358, 9.53, 10.907], [0.985, 2.749, 5.246], [1.237, 5.369, 5.373], [7.41, 2.446, 10.537], [6.233, 7.219, 5.992], [6.572, 4.59, 5.932], [0.334, 4.105, 5.943], [6.882, 10.316, 12.792], [7.86, 9.682, 19.609], [2.314, 8.263, 21.933], [0.55, 3.329, 23.748], [4.062, 7.149, 22.22], [5.808, 5.742, 21.734], [0.564, 1.785, 20.119], [4.112, 1.163, 20.139], [7.567, 0.522, 23.685], [4.893, 6.826, 16.287], [4.058, 3.333, 23.747], [0.557, 0.52, 23.691], [4.056, 1.898, 22.222], [0.187, 1.406, 17.729], [0.562, 7.146, 22.227], [9.246, 5.428, 19.58], [7.554, 3.332, 23.744], [3.71, 1.887, 16.24], [6.179, 3.88, 16.596], [2.532, 2.63, 18.471], [2.396, 10.402, 15.404], [9.305, 4.482, 23.321], [4.1, 4.983, 18.738], [5.778, 6.072, 19.551], [2.301, 0.486, 21.737], [5.993, 0.519, 19.529], [2.017, 7.157, 17.764], [7.502, 2.999, 17.918], [2.304, 4.481, 23.322], [2.288, 0.826, 19.467], [5.806, 3.014, 21.927], [1.215, 6.547, 13.313], [4.055, 5.773, 23.688], [0.552, 1.896, 22.219], [4.069, 8.581, 23.748], [4.458, 10.354, 16.169], [0.407, 7.088, 20.181], [5.807, 4.483, 23.316], [7.562, 8.582, 23.746], [5.813, 8.266, 21.925], [1.726, 8.804, 16.642], [7.249, 4.681, 19.129], [9.305, 5.742, 21.741], [2.243, 6.276, 19.475], [8.224, 0.997, 17.649], [9.315, 9.734, 23.317], [9.316, 8.264, 21.933], [10.411, 9.764, 16.117], [10.433, 9.606, 19.282], [5.648, 2.282, 18.433], [0.567, 8.578, 23.754], [6.454, 1.598, 14.933], [4.303, 3.43, 17.473], [9.326, 0.778, 19.423], [7.558, 1.898, 22.215], [5.815, 9.731, 23.317], [7.67, 6.968, 20.194], [2.484, 10.022, 18.041], [5.81, 0.489, 21.734], [7.553, 5.774, 23.694], [7.562, 7.149, 22.221], [4.059, 0.522, 23.69], [2.304, 3.01, 21.936], [9.311, 0.488, 21.73], [2.299, 5.738, 21.738], [9.259, 6.968, 18.31], [5.31, 4.064, 14.061], [3.834, 5.089, 15.906], [5.279, 10.176, 17.918], [0.556, 5.771, 23.698], [2.314, 9.731, 23.322], [7.575, 1.803, 20.041], [9.304, 3.016, 21.928], [0.864, 4.73, 19.429], [3.732, 8.404, 16.046], [3.807, 7.311, 11.599], [4.025, 7.078, 20.15], [2.446, 1.668, 14.844], [9.347, 3.479, 18.746], [0.729, 3.252, 18.321], [0.602, 4.152, 16.745], [6.012, 9.646, 15.172], [2.682, 3.417, 14.281], [9.613, 1.038, 16.265], [8.607, 2.792, 16.008], [10.291, 6.599, 11.929], [6.87, 3.392, 14.776], [9.852, 9.038, 14.391], [9.18, 8.304, 19.56], [6.296, 6.686, 14.983], [10.14, 3.841, 15.251], [8.335, 4.999, 15.031], [4.76, 0.416, 11.41], [8.589, 0.066, 14.717], [3.959, 1.151, 13.776], [5.86, 7.094, 17.901], [8.725, 7.73, 14.772]]}, "structure_after_r2SCAN": {"cell_angstrom": [10.5, 10.5, 29.0], "elements": "Si O Si O O O O O O Si O O Si O O O Si O O O Si O O O Si O O O O O Si O Si Si Si Si Si Si O O O O O Si Si O O O Si O O Si O Si Si O O Si O Si O O O O Si O O O O O Si O O O O Hf O O O O Hf O O Hf O Hf Hf O O O O O Hf O Hf O Hf O Hf Hf Hf O Hf O Hf O Hf O Hf O O Hf O O Hf O Hf O O O O O O Hf Hf Hf Hf O O O O Hf O O O O O O O O O Hf O O O O Ti O Ti O Ti O O O Ti O O Ti Ti Ti O Ti O O O O O O", "tags": "110101100111101110000000111110101111000111001001001010011001101110010001122221121222121211112112111212122211222112112211121112211222222211112212111111111111111111111111", "positions_angstrom": [[7.828, 6.549, 14.337], [0.393, 5.049, 13.935], [9.562, 9.841, 6.534], [10.162, 9.265, 12.488], [8.583, 8.67, 5.925], [8.859, 4.599, 11.12], [2.379, 8.087, 12.258], [3.155, 3.699, 8.089], [9.185, 4.072, 5.829], [8.921, 6.18, 11.467], [2.612, 0.409, 9.76], [0.126, 0.67, 10.754], [7.766, 8.375, 9.707], [2.905, 9.26, 7.821], [0.907, 7.991, 14.692], [5.334, 3.375, 9.31], [2.565, 9.317, 9.42], [1.441, 1.63, 7.524], [7.373, 2.01, 6.008], [2.531, 6.176, 7.539], [7.741, 3.559, 6.46], [5.068, 5.57, 7.818], [2.299, 7.861, 5.598], [6.284, 1.317, 8.28], [1.564, 1.35, 10.575], [1.419, 2.791, 9.836], [9.084, 9.259, 9.966], [4.146, 3.077, 11.627], [7.745, 3.25, 13.07], [8.574, 0.166, 7.55], [5.848, 9.803, 11.724], [7.752, 3.458, 8.115], [3.898, 1.562, 12.188], [6.736, 2.636, 9.076], [4.859, 4.122, 10.642], [7.574, 3.731, 11.558], [7.122, 0.737, 7.023], [2.515, 6.272, 5.921], [0.587, 4.054, 7.544], [2.259, 1.46, 12.039], [6.206, 4.672, 11.348], [3.828, 5.338, 10.069], [2.121, 0.061, 5.62], [1.067, 1.28, 5.955], [6.989, 0.287, 14.349], [4.037, 5.784, 5.444], [10.129, 0.573, 5.621], [1.114, 8.864, 10.032], [3.575, 5.255, 8.373], [0.416, 9.106, 7.045], [3.684, 8.299, 10.032], [7.108, 8.424, 6.624], [7.966, 6.465, 12.74], [5.492, 5.781, 6.258], [1.964, 9.177, 6.495], [6.564, 9.206, 10.407], [5.077, 8.526, 12.395], [1.657, 3.068, 8.261], [7.347, 8.009, 8.184], [3.812, 4.696, 14.192], [8.125, 6.923, 10.282], [6.373, 9.893, 6.465], [3.306, 5.92, 13.187], [0.397, 2.182, 14.946], [10.377, 9.561, 10.872], [0.985, 2.749, 5.246], [1.237, 5.369, 5.373], [7.426, 2.468, 10.529], [6.233, 7.219, 5.992], [6.572, 4.59, 5.932], [0.334, 4.105, 5.943], [6.912, 10.438, 12.764], [7.877, 9.885, 19.471], [2.315, 8.492, 21.778], [0.552, 3.559, 23.593], [4.064, 7.379, 22.064], [5.81, 5.972, 21.579], [0.574, 2.008, 19.972], [4.097, 1.363, 19.977], [7.568, 0.752, 23.53], [4.925, 7.007, 16.068], [4.06, 3.563, 23.591], [0.559, 0.75, 23.536], [4.058, 2.128, 22.066], [0.216, 1.578, 17.612], [0.564, 7.376, 22.071], [9.265, 5.644, 19.439], [7.556, 3.562, 23.589], [3.676, 2.04, 16.154], [6.192, 4.06, 16.484], [2.535, 2.822, 18.343], [2.357, 10.554, 15.257], [9.307, 4.711, 23.166], [4.102, 5.13, 18.669], [5.78, 6.268, 19.395], [2.303, 0.715, 21.581], [5.985, 0.718, 19.394], [2.021, 7.315, 17.641], [7.513, 3.2, 17.819], [2.306, 4.711, 23.166], [2.285, 1.006, 19.307], [5.808, 3.243, 21.771], [1.237, 6.69, 13.224], [4.057, 6.002, 23.532], [0.554, 2.125, 22.064], [4.071, 8.811, 23.593], [4.427, 10.515, 16.095], [0.398, 7.274, 20.027], [5.809, 4.712, 23.16], [7.564, 8.811, 23.591], [5.815, 8.495, 21.769], [1.726, 8.948, 16.521], [7.255, 4.875, 19.02], [9.307, 5.971, 21.585], [2.273, 6.449, 19.348], [8.252, 1.18, 17.532], [9.317, 9.964, 23.162], [9.318, 8.493, 21.778], [10.409, 9.899, 16.049], [10.461, 9.807, 19.165], [5.655, 2.453, 18.285], [0.569, 8.808, 23.598], [6.471, 1.744, 14.873], [4.301, 3.602, 17.364], [9.341, 0.97, 19.305], [7.56, 2.127, 22.06], [5.817, 9.961, 23.161], [7.683, 7.186, 20.03], [2.539, 10.22, 17.856], [5.812, 0.719, 21.579], [7.555, 6.004, 23.538], [7.564, 7.378, 22.065], [4.061, 0.752, 23.534], [2.305, 3.239, 21.781], [9.313, 0.718, 21.574], [2.301, 5.967, 21.583], [9.264, 7.165, 18.138], [5.329, 4.193, 13.946], [3.859, 5.249, 15.784], [5.278, 10.325, 17.827], [0.558, 6.0, 23.543], [2.316, 9.961, 23.166], [7.584, 2.014, 19.89], [9.306, 3.246, 21.773], [0.88, 4.92, 19.296], [3.721, 8.564, 15.907], [3.839, 7.457, 11.652], [4.043, 7.298, 19.99], [2.44, 1.805, 14.737], [9.36, 3.698, 18.6], [0.734, 3.439, 18.205], [0.63, 4.311, 16.605], [6.022, 9.786, 15.152], [2.694, 3.56, 14.153], [9.618, 1.202, 16.163], [8.621, 2.942, 15.896], [10.443, 6.639, 11.716], [6.89, 3.538, 14.702], [9.842, 9.157, 14.352], [9.181, 8.509, 19.38], [6.292, 6.828, 14.73], [10.147, 3.977, 15.136], [8.326, 5.143, 14.981], [4.812, 0.508, 11.357], [8.598, 0.204, 14.666], [4.04, 1.263, 13.75], [5.87, 7.197, 17.69], [8.711, 7.86, 14.747]]}, "run_times": ["melt and quench of 2 cells with the learned potential PET-MAD, 64 runs (168 atoms): 2,288 to 5,323 s each on 4 vCPUs (AMD EPYC, Intel Xeon).", "r²SCAN relaxation, 128 runs (168 atoms): 71 to 881 s each on 16 vCPUs (AMD EPYC, Intel Xeon).", "HSE06 single point, 4 runs (168 atoms): 429 to 846 s each on 16 vCPUs (AMD EPYC, Intel Xeon)."]}